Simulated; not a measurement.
{"formula": "Ba2RhN", "space_group": "P4/mmm", "property": "plasma frequency and Fermi velocity", "method": {"name": "r²SCAN+rVV10", "program": "The DFT code and BoltzTraP2 26.3.1", "known_error": "In our tests on 28 metals, its plasma frequencies missed the measured ones by 13% in the median and were mostly too high, most of all in the magnets Fe and FeSn, at 1.7 and 2.6 times the measured."}, "notes": ["BoltzTraP2 interpolated the bands from 180 irreducible k-points. The sums over the Fermi surface are at 300 K, without spin–orbit coupling. The plasma frequency is Drude's, unscreened. All electrons are taken to have one mean free path λ, which isn't calculated. Correlations that make electrons heavier are left out.", "These are the figures of the magnetic order that is given, and can change much with that order."], "caution": "The crystal's structure or ground state is in some doubt; see the notes after the results.", "values": {"plasma_frequency_eV": 3.47, "rms_fermi_velocity_1e5_m_per_s": 4.85, "resistivity_times_mean_free_path_1e-16_ohm_m2": 21.0, "lowest_plasma_frequency_eV": 1.99, "highest_plasma_frequency_eV": 5.31, "resistivity_times_mean_free_path_along_best_axis_1e-16_ohm_m2": 9.87, "resistivity_times_mean_free_path_along_worst_axis_1e-16_ohm_m2": 48.4, "spin_polarisation_of_current_percent": -8}, "structure": {"cell": {"a": 5.654, "c": 3.792}, "sites": [["Ba", "2e", 0, 0.5, 0.5], ["Rh", "1a", 0, 0, 0], ["N", "1b", 0, 0, 0.5]], "relaxed_in": "r²SCAN+rVV10", "starting_structure": "a calculated one from the Alexandria database"}, "ground_state": {"method": "r²SCAN+rVV10", "program": "dft", "energy_above_hull_meV_per_atom": 5, "magnetic_order": "ferromagnetic", "kind_of_order_is_decided_in_this_method": false}, "notes_on_the_results": {"notes": ["The plasma frequency is 1.99 eV in the ab plane and 5.31 along c, with a root mean square of 3.47.", "The resistivity times λ is 48.4 × 10⁻¹⁶ Ω m² in the ab plane and 9.87 along c, with a harmonic mean of 21.0.", "The mean plasma frequency is 2.36 eV for the majority spin and 2.55 eV for the minority spin, which add in squares. In these sums the two spins have 0.22 and 0.37 states per eV and atom, with root-mean-square velocities of 5.41 and 4.49 × 10⁵ m/s. With one relaxation time, the current's spin polarisation is 8%, in favour of the minority spin.", "The remaining notes are on the crystal's structure and ground state.", "The magnetic order is undecided, since no order with opposed spins was tried. DFT often gives a metal weak moments that the real one lacks, so this one's may not be real."]}, "run_times": {"this_property": ["r²SCAN+rVV10 single point with band energies, 3 runs (4 atoms, 1,764 k-points, spin-polarised): from 13 s (bands at 70 k-points) to 14 s (bands at 320 k-points) on 16 vCPUs (AMD EPYC), summing to 41 s.", "BoltzTraP2, band interpolation and Boltzmann transport, 2 runs (4 atoms, 8 bands): 4 s (70 irreducible k-points) and 4 s (180 irreducible k-points) on 4 vCPUs (AMD EPYC).", "Together these used 11 vCPU-minutes."]}}